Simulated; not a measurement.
{"formula": "Hf2Pd2InSb", "space_group": "I-42d", "property": "surface energy and band edges", "of": {"face": "(1 0 1)", "termination": "half a plane of Pd, with HfSb at 0.72 Å beneath it as cut"}, "method": {"name": "r²SCAN on a slab, with HSE06 for the band edges that are marked so", "program": "dft", "known_error": "In our tests on ten faces, ionisation energies were on average 0.4 eV off in HSE06 and 0.8 in r²SCAN, and up to 1.1 and 1.7 too low (MgO), and seven faces' affinities 0.3 and 0.4 eV off on average, and up to 0.9 and 1.2; the surface energy is untested."}, "notes": ["The cut leaves half of one plane on each side, and a face that ends in a whole plane can have very different values.", "The cut breaks 8.9 Hf–Pd (2.73 to 2.75 Å), 8.9 Hf–Sb (3.16 to 3.24 Å), 6.7 Pd–Sb (2.72 Å), 4.5 Hf–In (3.16 Å) and 2.2 Pd–In (2.76 Å) bonds per nm², for the two new faces together.", "The slab is bare and stoichiometric. A learned potential (PET-OMat) chose its cut and starting positions, from which r²SCAN relaxed it, with its middle held. A reconstruction may have been missed.", "The values leave out spin–orbit coupling.", "The remaining notes are on the crystal's structure and ground state.", "In an intermetallic compound, boride, carbide or silicide of a transition metal, the gap in r²SCAN can be too wide as well as too narrow."], "values": {"surface_energy_J_per_m2": 1.7, "ionisation_energy_eV": 4.16, "electron_affinity_eV": 3.7, "ionisation_energy_hse06_eV": 4.18, "electron_affinity_hse06_eV": 3.63, "gap_at_face_eV": 0.46, "tensile_surface_stress_averaged_over_directions_N_per_m": 1.3, "outer_atoms_move_out_from_slab_middle_A": {"Pd": -0.17}}, "structure": {"cell": {"a": 6.318, "c": 12.691}, "sites": [["Hf", "8c", 0, 0, 0.2449], ["Pd", "8d", 0.2566, 0.25, 0.125], ["In", "4a", 0, 0, 0], ["Sb", "4b", 0, 0, 0.5]], "relaxed_in": "r²SCAN", "starting_structure": "a calculated one from the Open Quantum Materials Database", "slab": {"atoms": 72, "thickness_A": 17.0, "surface_cell": {"a": 6.32, "b": 14.18, "gamma": 90.0}}}, "ground_state": {"method": "r²SCAN", "program": "dft", "energy_above_hull_meV_per_atom": 0, "magnetic_order": "none"}, "notes_on_the_results": {"notes": ["Another cut of this face gives 1.7 J/m², as the mean of its two sides."]}, "run_times": {"this_property": ["The learned potential PET-OMat, first guess at the structure, which DFT may not use (12 atoms): 10 s on 4 vCPUs (AMD EPYC).", "The learned potential PET-OMat, screening and relaxations of candidate slabs, 3 runs (at most 128 atoms): from 48 s (1 face) to 4.4 min (13 faces) on 16 vCPUs, summing to 6.0 min.", "r²SCAN relaxation in a fixed cell, 13 runs (cell with vacuum): from 36 s (24 atoms, 16 k-points, 5 steps) to 3.2 min (72 atoms, 18 k-points, 4 steps) on 16 vCPUs, summing to 17 min.", "r²SCAN single point, 19 runs: from 17 s (48 atoms, 6 k-points, cell with vacuum) to 3.8 min (72 atoms, 45 k-points, cell with vacuum) on 16 vCPUs, summing to 26 min.", "r²SCAN single point, 6 runs: from 32 s (24 atoms, 9 k-points, cell with vacuum) to 73 s (24 atoms, 60 k-points) on 4 vCPUs (AMD EPYC), summing to 4.5 min.", "HSE06 single point with band energies (12 atoms, 75 k-points, bands at 4 k-points): 1.9 min on 16 vCPUs (Intel Xeon).", "r²SCAN single point with band energies (12 atoms, 75 k-points, bands at 1 k-point): 12 s on 4 vCPUs (AMD EPYC).", "r²SCAN single point with band energies, 2 runs (cell with vacuum): 69 s (36 atoms, 20 k-points, bands at 20 k-points) and 3.3 min (72 atoms, 10 k-points, bands at 14 k-points) on 16 vCPUs (AMD EPYC).", "HSE06 single point, 5 runs (cell with vacuum): from 69 s (24 atoms, 9 k-points) to 9.9 min (48 atoms, 8 k-points) on 16 vCPUs (AMD EPYC), summing to 22 min.", "Together these used 21 vCPU-hours.", "These runs were for 5 cuts of its faces together."]}}